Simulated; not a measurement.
{"material": "amorphous Zn₃₉In₃₁Zr₃₀ oxide", "nominal_atomic_percent": {"In": 12.63, "O": 59.27, "Zn": 15.89, "Zr": 12.22}, "how_its_cells_were_made": "The learned potential PET-MAD-S 1.6 cooled 6 melts of about 98 atoms (starting temperature 3500 to 4200 K) at 77 to 250 K/ps, with its pressure corrected to DFT's, to 45% of their starting temperature, and then to 300 K in a few ps. VASP, in r²SCAN+rVV10 without spin, then relaxed each glass's atoms and volume at 0 K. Springs kept the hot anions from pairing. So fast a quench leaves more disorder than a real glass has, and the composition may really crystallise or unmix.", "cell": "Number 2 of 6. One cell's values scatter about the glass's.", "atoms_in_the_cell": {"In": 12, "O": 57, "Zn": 15, "Zr": 12}, "structure": {"method": "A learned potential's quench, last relaxed in r²SCAN+rVV10 by our DFT code.", "cubic_cell_side_angstrom": 10.657, "positions_angstrom": {"In": [[1.93, 3.46, 8.02], [4.08, 6.45, 2.46], [8.94, 7.69, 0.49], [2.8, 9.78, 3.32], [8.16, 2.5, 4.08], [1.74, 6.35, 10.26], [1.96, 7.4, 6.17], [0.65, 6.41, 3.05], [6.49, 8.73, 2.62], [4.86, 2.49, 7.93], [6.09, 0.33, 6.04], [0.15, 0.55, 6.02]], "O": [[2.14, 6.13, 1.68], [1.7, 1.58, 6.89], [5.15, 10.07, 9.93], [7.64, 4.19, 2.93], [8.83, 3.76, 8.47], [1.69, 10.21, 9.28], [0.73, 8.5, 2.84], [2.94, 4.85, 9.24], [5.7, 4.15, 9.06], [4.91, 2.55, 1.5], [1.9, 2.37, 1.56], [3.69, 2.03, 9.68], [7.2, 6.58, 5.89], [10.6, 5.19, 10.19], [8.34, 6.43, 9.51], [5.86, 7.24, 8.68], [6.93, 9.58, 7.39], [7.29, 1.37, 10.23], [9.19, 10.01, 5.42], [4.27, 4.55, 3.49], [6.18, 9.23, 4.85], [1.0, 6.88, 8.09], [10.44, 4.01, 2.9], [8.65, 9.26, 1.85], [3.17, 8.27, 4.65], [9.05, 0.87, 2.98], [8.44, 8.03, 4.04], [4.96, 5.36, 0.87], [6.53, 0.07, 1.82], [3.95, 6.54, 6.48], [2.66, 10.25, 1.2], [10.05, 2.24, 4.96], [10.0, 6.1, 4.68], [7.52, 4.44, 0.4], [9.36, 7.82, 7.51], [9.44, 2.43, 1.05], [0.87, 0.19, 3.9], [1.73, 2.97, 4.24], [4.23, 0.67, 6.9], [4.36, 8.53, 2.17], [6.06, 6.76, 3.43], [1.8, 5.68, 4.87], [0.09, 0.35, 0.96], [3.58, 3.49, 6.6], [8.61, 9.52, 9.92], [9.91, 0.34, 7.98], [6.75, 1.99, 7.32], [9.32, 6.29, 2.01], [3.32, 7.57, 9.83], [6.73, 7.74, 0.54], [6.36, 1.74, 4.54], [0.83, 2.45, 9.48], [0.31, 4.41, 7.09], [3.7, 0.98, 3.81], [0.24, 8.05, 10.39], [8.52, 4.25, 5.38], [1.22, 9.33, 6.78]], "Zn": [[7.77, 3.48, 6.86], [5.9, 4.11, 2.19], [7.33, 3.12, 9.61], [4.11, 3.85, 10.52], [0.98, 9.26, 1.01], [5.42, 1.14, 2.98], [5.44, 1.07, 0.27], [3.89, 8.97, 0.29], [3.62, 4.93, 5.29], [4.03, 6.5, 8.38], [3.24, 2.98, 2.85], [5.04, 7.65, 5.21], [2.64, 10.57, 7.63], [3.01, 1.87, 5.43], [9.82, 2.1, 8.65]], "Zr": [[7.99, 8.4, 6.08], [6.66, 9.02, 9.31], [10.62, 9.18, 8.56], [0.34, 1.95, 2.77], [1.94, 1.17, 10.56], [8.57, 0.5, 0.88], [0.18, 4.22, 5.08], [9.39, 4.41, 1.1], [6.41, 5.92, 10.13], [9.89, 5.8, 8.33], [7.98, 5.94, 4.13], [9.75, 9.59, 3.52]]}}, "density": {"method": "The volume that VASP's r²SCAN+rVV10 gave after the learned potential's quench.", "known_error": "It was 4% from the measured density (root mean square) in 45 oxide glasses and dense films.", "g_per_cm3": 5.99}, "thermal_conductivity": {"method": "Calculated by the harmonic theory of Allen and Feldman, in r²SCAN+rVV10 without spin, by our plane-wave PAW DFT code. That relaxed the cell's atoms again at its volume, to 0.003 eV/Å, and found its force constants by perturbation theory, at 500 eV and Γ. They were interpolated to 4×4×4 wavevectors, with the long-ranged forces of the Born charges. A mode's diffusivity sums its couplings to the others by the heat flux, and we gave that sum's delta function a Gaussian's standard deviation of 1.1 meV, which is four spacings of the lower half of the modes. The modes have Bose–Einstein statistics, and the structure is frozen at every temperature. Anharmonicity, the long free paths of sound waves, any electrons' heat and a film's interfaces are left out.", "known_error": "It usually reads low, and it failed its check on films. For about 55 bulk oxide glasses at room temperature, it gave a median 0.8 of the measured value, and 0.65 to 1.1 for eight in ten. About a quarter of those were measured as diffusivities, which we multiplied by our own heat capacities. For 19 oxide and nitride films the median was 0.8 too, but that range was 0.5 to 1.6, and it predicted the changes between one laboratory's films no better than assuming none. In–Zn and In–Ga–Zn oxides read 0.45 to 0.75, and no oxide of Hf or Zr could be checked. Other temperatures are nearly unchecked, and the cold values can be much lower still, as Si₃N₄'s was at 100 K.", "at_300_k_w_per_m_k": 0.875, "along_x_y_and_z_at_300_k_w_per_m_k": [0.818, 0.959, 0.847], "by_temperature_w_per_m_k": {"100 K": 0.475, "150 K": 0.635, "200 K": 0.746, "250 K": 0.822, "300 K": 0.875, "400 K": 0.937, "500 K": 0.971, "600 K": 0.991}}, "dielectric_response": {"method": "Perturbation theory in r²SCAN+rVV10 by our DFT code, on a shifted 2×2×2 mesh, with the ions' part from the harmonic modes at Γ. One soft mode can dominate that part in a cell.", "known_error": "These weren't themselves checked against measurements. In 356 oxide cells both constants were a median 2% above those of a method in VASP, whose static constant erred by about 25% against measured oxides. That one was 1.6 to 1.8 times too high for five of nine films with much La or Zr, and only 0.4 to 0.6 of the four highest measured constants, those of Nb₂O₅, SrTa₂O₆, LaLuO₃ and a bismuth borate.", "electronic_dielectric_constant": 4.45, "static_dielectric_constant": 18.9, "mean_born_charges_e": {"In": 3.3, "O": -2.31, "Zn": 2.15, "Zr": 4.99}}, "notes_on_the_results": {"remarks": ["1 of the 6 melts showed Bragg peaks at first, and ended amorphous only when cooled again, faster."]}, "run_times": ["r²SCAN+rVV10 relaxation, perturbation theory with a field and Allen–Feldman sums in our DFT code (96 atoms): 421 s on 16 vCPUs (AMD EPYC)."]}